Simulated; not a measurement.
{"material": "amorphous SiO₂/largely crystalline HfO₂ with an oxide layer of 50% Ac and 50% Tl, at 3.6×10¹⁴ cations/cm²", "family": "thinner and thicker dipole layers between amorphous silica and largely crystalline hafnia", "design": {"dopant": "Ac", "codopant": "Tl", "share": 50, "cations": 4}, "added_cations_1e14_per_cm2": {"Ac": 1.81, "Tl": 1.81}, "method": "Learned potentials made this structure. NEP89 quenched the two films, and PET-MAD relaxed them, and then, with every mass set to 25 u, melted the middle of the stack at 5000 K, held it at 3200 K for 4.5 ps, cooled it to 1400 K in 9 ps and then to 100 K, and relaxed it. r²SCAN at 500 eV (PAW, Γ point, dipole correction) then relaxed it for up to 12 steps, towards 0.12 eV/Å. Atoms tagged 0 stayed where the potentials put them, and those tagged 2 moved as one body. The undoped stacks' and crystalline oxides' values were calculated beforehand in the DFT code, with the same PAW files. A threshold shift is the vacuum step of a blank, which is the same stack with a layer of HfO₂, less this stack's. The blank's layer has as many cations as this one. What HSE06 adds to the blank is taken from a blank with eight. No cell was tested for whether bonds still join the silica to the hafnia.", "check_against_measurements": "At this dose the method failed its check. With La, Al and Y, mean shifts from the blank were 0.165 V off, where predicting no shift gives 0.166, though the three came out in the measured order. From the stack with no layer, which wasn't the check's zero, they were 0.05 V off. The measured values were interpolated or scaled from other doses, and the other elements and quantities are unchecked at this one. No measured shift was compared for Ac. No measured shift was compared for Tl.", "limits": "There is no silicon channel, gate metal or fixed charge, and the layer was put at the interface by hand. The potentials have no explicit long-range electrostatics. PET-MAD's energies favour large dipoles more than r²SCAN's do, so it probably exaggerates differences between layers. The slab's free faces can set its gap. The melt's height is fixed by an assumed volume for each oxide, which the added thickness mostly repeats.", "note": "This is one small glass. Its step scatters from glass to glass by 0.6 to 1.2 V, depending on the layer, so only the mean of many is a prediction. A state's shares are as the DFT code divides it among the atoms, and another division would give other shares.", "zero_of_the_shifts": "The blank only adds HfO₂ to HfO₂, which should shift nothing, yet its vacuum step lies 0.21 ± 0.05 V from that of the stack with no layer, for an unknown cause. So the zero of these shifts is unsure by about that much, and those from the blank were mostly more negative than the measured ones.", "threshold_shift_of_all_cells_V": {"mean": -0.551, "standard_error": 0.073, "cells": 127, "mean_from_the_stack_with_no_layer": -0.332}, "r2SCAN": {"vacuum_step_hafnia_less_silica_eV": -0.109, "slab_gap_eV": 3.305, "highest_filled_state_shares": {"O": 0.73, "Si": 0.01, "Hf": 0.04, "Ac": 0.01, "Tl": 0.22}, "lowest_empty_state_shares": {"O": 0.38, "Si": 0.03, "Hf": 0.01, "Ac": 0.12, "Tl": 0.47}, "threshold_shift_V": -2.262, "largest_force_left_eV_per_angstrom": 0.059, "dopants": {"Ac": {"effective_coordination_number": 5.27, "oxygen_bond_angstrom": 2.505, "share_of_its_oxygens_on_Si": 0.58, "share_of_its_oxygens_on_Hf": 0.75}, "Tl": {"effective_coordination_number": 4.17, "oxygen_bond_angstrom": 2.646, "share_of_its_oxygens_on_Si": 0.8, "share_of_its_oxygens_on_Hf": 0.4}}, "Si_O_Si_bridges": 42, "oxygens_on_one_Si": 12, "O_O_bonds": 0}, "structure_from_the_learned_potentials": {"cell_angstrom": [10.5, 10.5, 28.0], "elements": "O O Si O Si Si Si O O O O Si O O O O O O O Si O Si O Si O Si Si O O Si O Si O O O O O Si O O Si O Si Si O O Si O O O O Si Si O O O Si O Si O O O O O O O O Si O Si Si O O O O O Hf O O Hf Hf Hf O O Hf O O O O O Hf O O Hf Hf Hf Hf O O O O O Hf O Hf O O O Hf O O O O O O O Hf Hf Hf Hf Hf O Hf Hf O O O O O O Hf O O Hf O O O Hf O O Hf O O O O O O Ac O Ac Tl Tl", "tags": "10101110010010010110101010010010010000111011101000000100111001110110001011212111111121122221121212111121122121122222111111212111111121111221111111111111", "positions_angstrom": [[3.587, 1.332, 9.95], [4.858, 1.587, 7.569], [5.165, 7.197, 9.358], [4.294, 5.002, 6.647], [0.443, 1.225, 12.397], [3.042, 0.549, 11.296], [3.554, 7.963, 11.782], [9.667, 4.363, 6.051], [8.791, 8.791, 8.195], [1.42, 0.561, 11.272], [9.619, 6.216, 7.715], [8.195, 3.984, 6.672], [0.88, 5.229, 11.628], [8.882, 0.385, 5.1], [7.023, 5.058, 6.316], [8.338, 5.329, 10.734], [2.601, 3.229, 5.835], [3.564, 1.449, 12.54], [8.312, 2.601, 10.753], [2.325, 1.642, 5.936], [1.567, 9.147, 16.191], [7.65, 1.052, 5.946], [5.992, 9.005, 12.377], [9.894, 7.629, 8.451], [2.602, 4.14, 18.559], [5.708, 5.776, 6.904], [1.197, 8.036, 6.175], [7.446, 6.615, 13.073], [0.794, 8.129, 7.773], [0.125, 5.529, 6.621], [5.938, 8.597, 9.634], [8.999, 10.402, 8.2], [2.305, 1.253, 7.539], [8.037, 4.099, 16.226], [0.942, 1.291, 5.194], [7.701, 0.554, 7.498], [5.988, 5.991, 8.491], [3.509, 1.893, 8.446], [7.164, 0.183, 10.86], [7.968, 8.022, 10.907], [0.444, 4.213, 12.895], [0.524, 9.231, 5.323], [6.739, 9.082, 10.987], [7.346, 0.549, 15.259], [0.28, 2.807, 12.088], [8.339, 3.732, 8.269], [8.347, 6.678, 11.737], [3.242, 3.494, 8.456], [4.696, 9.592, 7.012], [5.389, 7.23, 6.242], [7.774, 2.646, 5.893], [4.857, 0.524, 6.311], [4.173, 8.086, 6.92], [6.208, 3.837, 10.257], [3.883, 7.493, 8.413], [3.593, 0.827, 5.327], [7.757, 3.961, 9.888], [3.977, 7.658, 13.299], [0.577, 6.817, 11.337], [1.544, 5.079, 7.281], [6.196, 0.616, 5.412], [9.439, 0.609, 12.196], [1.793, 3.952, 13.784], [10.416, 7.232, 9.932], [0.556, 6.672, 5.554], [9.414, 0.471, 9.625], [9.846, 7.116, 12.35], [10.387, 0.167, 5.68], [2.803, 8.039, 6.059], [2.924, 4.26, 7.05], [8.574, 1.004, 10.869], [10.269, 0.291, 7.29], [4.519, 2.774, 14.646], [8.66, 0.718, 20.113], [6.175, 4.246, 21.076], [3.564, 0.353, 18.152], [1.9, 5.993, 22.053], [5.078, 5.935, 19.45], [6.166, 6.56, 15.408], [1.918, 6.057, 18.214], [8.083, 5.541, 14.767], [2.627, 2.266, 14.442], [3.395, 7.783, 18.297], [8.578, 7.846, 20.014], [9.585, 0.744, 21.831], [6.06, 7.953, 17.828], [7.677, 2.458, 18.456], [6.174, 0.746, 21.084], [8.371, 2.494, 22.178], [3.23, 7.744, 22.014], [7.063, 5.999, 20.458], [3.576, 9.516, 11.274], [0.749, 7.749, 18.586], [1.9, 9.49, 22.057], [4.17, 7.747, 20.226], [7.064, 2.495, 20.458], [1.706, 2.26, 18.185], [8.369, 5.988, 22.173], [10.452, 5.492, 17.873], [7.801, 5.918, 18.493], [0.7, 0.453, 18.473], [10.269, 2.678, 17.973], [9.587, 4.244, 21.818], [8.774, 0.853, 16.005], [6.124, 3.173, 15.855], [3.226, 0.742, 22.004], [0.149, 2.486, 21.115], [9.385, 9.265, 17.445], [7.064, 9.496, 20.461], [8.569, 4.202, 20.124], [2.67, 6.083, 20.186], [8.369, 9.49, 22.184], [0.148, 5.992, 21.117], [0.148, 9.49, 21.126], [6.173, 7.746, 21.085], [0.86, 4.239, 22.891], [4.086, 4.192, 20.11], [4.155, 0.746, 20.226], [5.404, 9.805, 17.502], [8.852, 4.125, 18.06], [5.042, 6.392, 17.14], [2.191, 2.151, 16.308], [9.586, 7.744, 21.827], [9.285, 7.332, 18.01], [3.228, 4.246, 22.003], [7.157, 1.513, 14.009], [1.032, 0.938, 13.863], [2.675, 9.465, 20.218], [4.795, 9.036, 15.707], [6.15, 1.012, 16.307], [5.801, 8.187, 14.265], [5.105, 9.502, 19.681], [0.86, 0.744, 22.9], [9.052, 0.738, 18.093], [9.053, 6.987, 15.923], [7.37, 9.471, 14.856], [2.607, 2.271, 20.15], [1.899, 2.491, 22.051], [0.859, 7.739, 22.898], [5.075, 2.496, 19.634], [1.921, 9.376, 18.091], [6.644, 4.174, 14.139], [7.175, 10.24, 18.46], [5.395, 4.412, 17.13], [9.68, 4.734, 13.726], [4.436, 6.897, 10.81], [1.979, 7.552, 11.579], [9.997, 9.27, 15.129], [3.084, 6.028, 16.571], [5.919, 2.657, 12.461], [1.975, 6.927, 14.724], [3.333, 4.424, 10.963]]}, "structure_after_r2SCAN": {"cell_angstrom": [10.5, 10.5, 28.0], "elements": "O O Si O Si Si Si O O O O Si O O O O O O O Si O Si O Si O Si Si O O Si O Si O O O O O Si O O Si O Si Si O O Si O O O O Si Si O O O Si O Si O O O O O O O O Si O Si Si O O O O O Hf O O Hf Hf Hf O O Hf O O O O O Hf O O Hf Hf Hf Hf O O O O O Hf O Hf O O O Hf O O O O O O O Hf Hf Hf Hf Hf O Hf Hf O O O O O O Hf O O Hf O O O Hf O O Hf O O O O O O Ac O Ac Tl Tl", "tags": "10101110010010010110101010010010010000111011101000000100111001110110001011212111111121122221121212111121122121122222111111212111111121111221111111111111", "positions_angstrom": [[3.573, 1.219, 9.902], [4.858, 1.587, 7.569], [5.173, 7.166, 9.335], [4.294, 5.002, 6.647], [0.466, 0.976, 12.265], [2.999, 0.317, 11.169], [3.566, 7.789, 11.725], [9.667, 4.363, 6.051], [8.791, 8.791, 8.195], [1.384, 0.239, 11.128], [9.619, 6.216, 7.715], [8.195, 3.984, 6.672], [0.876, 5.029, 11.473], [8.882, 0.385, 5.1], [7.023, 5.058, 6.316], [8.344, 5.249, 10.643], [2.601, 3.229, 5.835], [3.502, 1.159, 12.446], [8.286, 2.518, 10.74], [2.325, 1.642, 5.936], [1.686, 8.59, 15.996], [7.65, 1.052, 5.946], [5.952, 8.827, 12.314], [9.894, 7.629, 8.451], [2.75, 3.53, 18.378], [5.708, 5.776, 6.904], [1.197, 8.036, 6.175], [7.443, 6.383, 12.987], [0.794, 8.129, 7.773], [0.125, 5.529, 6.621], [5.987, 8.533, 9.602], [8.999, 10.402, 8.2], [2.305, 1.253, 7.539], [8.143, 3.58, 15.996], [0.942, 1.291, 5.194], [7.701, 0.554, 7.498], [5.988, 5.991, 8.491], [3.509, 1.893, 8.446], [7.169, 0.084, 10.842], [8.018, 7.938, 10.924], [0.469, 3.938, 12.693], [0.524, 9.231, 5.323], [6.767, 8.972, 10.978], [7.445, 0.095, 15.106], [0.383, 2.543, 11.845], [8.339, 3.732, 8.269], [8.369, 6.541, 11.687], [3.242, 3.494, 8.456], [4.696, 9.592, 7.012], [5.389, 7.23, 6.242], [7.774, 2.646, 5.893], [4.857, 0.524, 6.311], [4.173, 8.086, 6.92], [6.176, 3.726, 10.183], [3.883, 7.493, 8.413], [3.593, 0.827, 5.327], [7.73, 3.88, 9.871], [3.998, 7.393, 13.208], [0.59, 6.633, 11.276], [1.544, 5.079, 7.281], [6.196, 0.616, 5.412], [9.425, 0.446, 12.15], [1.777, 3.664, 13.644], [10.427, 7.182, 9.912], [0.556, 6.672, 5.554], [9.427, 0.464, 9.608], [9.875, 6.932, 12.319], [10.387, 0.167, 5.68], [2.803, 8.039, 6.059], [2.924, 4.26, 7.05], [8.571, 0.93, 10.863], [10.269, 0.291, 7.29], [4.555, 2.365, 14.504], [8.831, 0.123, 19.915], [6.344, 3.623, 20.876], [3.714, -0.254, 17.981], [2.07, 5.37, 21.853], [5.243, 5.323, 19.264], [6.234, 6.095, 15.242], [2.045, 5.426, 18.03], [8.083, 5.088, 14.616], [2.638, 1.961, 14.308], [3.561, 7.163, 18.093], [8.75, 7.239, 19.811], [9.755, 0.121, 21.631], [6.222, 7.38, 17.682], [7.826, 1.868, 18.252], [6.343, 0.123, 20.883], [8.541, 1.871, 21.978], [3.399, 7.121, 21.814], [7.232, 5.376, 20.258], [3.59, 9.31, 11.134], [0.91, 7.141, 18.394], [2.07, 8.867, 21.856], [4.334, 7.134, 20.035], [7.233, 1.872, 20.258], [1.841, 1.657, 18.034], [8.539, 5.365, 21.973], [10.588, 4.89, 17.652], [7.956, 5.314, 18.299], [0.873, -0.152, 18.31], [10.413, 2.079, 17.792], [9.756, 3.622, 21.618], [8.896, 0.314, 15.829], [6.223, 2.652, 15.652], [3.395, 0.119, 21.804], [0.318, 1.863, 20.915], [9.563, 8.69, 17.257], [7.233, 8.873, 20.261], [8.747, 3.588, 19.915], [2.833, 5.467, 19.992], [8.538, 8.867, 21.984], [0.317, 5.369, 20.917], [0.317, 8.867, 20.926], [6.342, 7.123, 20.885], [1.03, 3.616, 22.691], [4.252, 3.575, 19.913], [4.323, 0.134, 20.046], [5.567, 9.252, 17.365], [8.984, 3.525, 17.838], [5.157, 5.859, 16.987], [2.297, 1.631, 16.153], [9.755, 7.121, 21.627], [9.444, 6.75, 17.814], [3.397, 3.623, 21.803], [7.193, 1.181, 13.958], [1.054, 0.675, 13.718], [2.845, 8.834, 20.025], [4.902, 8.509, 15.614], [6.253, 0.488, 16.177], [5.873, 7.759, 14.123], [5.27, 8.894, 19.504], [1.029, 0.121, 22.7], [9.231, 0.142, 17.908], [9.144, 6.467, 15.748], [7.455, 9.038, 14.632], [2.785, 1.663, 19.967], [2.069, 1.868, 21.851], [1.028, 7.116, 22.698], [5.244, 1.879, 19.439], [2.077, 8.769, 17.892], [6.642, 3.776, 13.949], [7.357, 9.648, 18.283], [5.531, 3.882, 16.952], [9.643, 4.393, 13.448], [4.469, 6.759, 10.747], [1.997, 7.355, 11.522], [10.092, 8.74, 14.913], [3.187, 5.426, 16.376], [5.875, 2.247, 12.318], [2.063, 6.413, 14.62], [3.483, 4.372, 11.068]]}, "run_times": ["melt and quench of 2 cells with the learned potential PET-MAD, 64 runs (152 atoms): 2,760 to 8,044 s each on 4 vCPUs (AMD EPYC).", "r²SCAN relaxation, 127 runs (152 atoms): 263 to 1,882 s each on 16 vCPUs (AMD EPYC, Intel Xeon).", "HSE06 single point, 4 runs (152 atoms): 665 to 1,235 s each on 16 vCPUs (AMD EPYC, Intel Xeon)."]}